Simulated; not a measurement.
{"formula": "HfZrCu2", "space_group": "P4/mmm", "property": "plasma frequency and Fermi velocity", "method": {"name": "r²SCAN", "program": "The DFT code and BoltzTraP2 26.3.1", "known_error": "In our tests on 28 metals, its plasma frequencies missed the measured ones by 13% in the median and were mostly too high, most of all in the magnets Fe and FeSn, at 1.7 and 2.6 times the measured."}, "notes": ["BoltzTraP2 interpolated the bands from 256 irreducible k-points. The sums over the Fermi surface are at 300 K, without spin–orbit coupling. The plasma frequency is Drude's, unscreened. All electrons are taken to have one mean free path λ, which isn't calculated. Correlations that make electrons heavier are left out.", "These are the figures of the magnetic order that is given, and can change much with that order.", "The remaining notes are on the crystal's structure and ground state.", "r²SCAN can give a metal moments that are too large, or that the real one lacks, and can choose the wrong order."], "structure": {"cell": {"a": 3.235, "c": 6.528}, "sites": [["Hf", "1a", 0, 0, 0], ["Zr", "1b", 0, 0, 0.5], ["Cu", "2h", 0.5, 0.5, 0.2305]], "relaxed_in": "r²SCAN", "starting_structure": "a calculated one from the Alexandria database"}, "values": {"plasma_frequency_eV": 4.16, "rms_fermi_velocity_1e5_m_per_s": 4.29, "resistivity_times_mean_free_path_1e-16_ohm_m2": 13.5, "lowest_plasma_frequency_eV": 3.28, "highest_plasma_frequency_eV": 4.54, "resistivity_times_mean_free_path_along_best_axis_1e-16_ohm_m2": 11.5, "resistivity_times_mean_free_path_along_worst_axis_1e-16_ohm_m2": 20.9, "spin_polarisation_of_current_percent": -30}, "ground_state": {"method": "r²SCAN", "program": "dft", "energy_above_hull_meV_per_atom": 54, "magnetic_order": "ferromagnetic"}, "notes_on_the_results": {"notes": ["The plasma frequency is 4.54 eV in the ab plane and 3.28 along c, with a root mean square of 4.16.", "The resistivity times λ is 11.5 × 10⁻¹⁶ Ω m² in the ab plane and 20.9 along c, with a harmonic mean of 13.5.", "The mean plasma frequency is 2.46 eV for the majority spin and 3.36 eV for the minority spin, which add in squares. In these sums the two spins have 0.39 and 0.22 states per eV and atom, with root-mean-square velocities of 3.18 and 5.73 × 10⁵ m/s. With one relaxation time, the current's spin polarisation is 30%, in favour of the minority spin."]}, "run_times": {"this_property": ["r²SCAN single point with band energies, 3 runs (4 atoms, 3,072 k-points, spin-polarised): from 14 s (bands at 108 k-points) to 15 s (bands at 320 k-points) on 16 vCPUs (AMD EPYC), summing to 43 s.", "BoltzTraP2, band interpolation and Boltzmann transport, 2 runs (4 atoms, 9 bands): 8 s (108 irreducible k-points) and 9 s (256 irreducible k-points) on 4 vCPUs (AMD EPYC).", "Together these used 13 vCPU-minutes."]}}